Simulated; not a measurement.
{"formula": "PbPo", "space_group": "Fm-3m", "property": "phonon spectrum", "method": {"name": "harmonic phonons by finite displacements in r²SCAN+rVV10", "program": "The DFT code for the forces and phonopy 4.13 for the interpolation, with our own scripts for the force constants and sums", "known_error": "In our tests of r²SCAN on insulators without moments, the highest optical frequency at Γ, without any longitudinal shift, was typically 1.3% from the measured one (91 crystals) and the entropy at 298 K 1.2% (62), with nine in ten within about 6 and 4%, but one soft polar mode was 30% too low."}, "notes": ["The force constants are from frozen waves at 8 distinct wavevectors, on a superlattice that is at least 18 Å across.", "The LO–TO splitting is from Born charges and ε∞ found by perturbation theory with r²SCAN.", "The optical frequencies at Γ are without the shift of the longitudinal modes.", "The sums over the modes are given whether or not the crystal survives to each temperature, and leave out anharmonicity and thermal expansion.", "An instability between the calculated wavevectors could be missed, as could a weak one to a uniform strain.", "The Debye temperature is that of a Debye spectrum with the same mean frequency, and can lie far from the usual one, which rests on the sound waves.", "The dispersion's lines are in the reciprocal axes of the conventional cell, and run from Γ up to the wave that doubles the primitive cell. A point with * is interpolated, which is least sure for the lowest branches, and can make a real mode imaginary. At ζ = 0 the longitudinal modes have their shift for that direction.", "The vibrations are calculated without spin–orbit coupling, which can shift them with such heavy atoms.", "The remaining notes are on the crystal's structure and ground state.", "Rough estimates, from structures that learned potentials relaxed, put some other structures of this formula higher, and DFT didn't calculate them.", "Nearly all the compounds of Po from which the hull is built are copies of like elements' compounds, so a missing competing phase is likelier than usual.", "Without spin–orbit coupling, the gap in r²SCAN+rVV10 of a compound of Pb, Bi or Po can be far wider than the real one, as it is in PbTe and Bi₂Te₃.", "With spin–orbit coupling a gap in r²SCAN+rVV10 is usually too narrow, so it needn't be nearer the real one than the gap without."], "values": {"has_imaginary_modes": false, "highest_frequency_cm-1": 99, "optical_frequencies_at_gamma_cm-1": [18, 18, 18], "highest_longitudinal_frequency_at_gamma_cm-1": 93, "frequencies_at_zone_boundary_cm-1": {"X": [15, 15, 19, 56, 56, 65], "L": [57, 57, 74, 74, 83, 88]}, "dispersion_cm-1": {"(ζ, 0, 0)": {"ζ = 0": [0, 0, 0, 18, 18, 93], "ζ = 1/4*": [16, 16, 38, 40, 40, 97], "ζ = 1/2": [17, 17, 49, 49, 67, 77], "ζ = 3/4*": [22, 22, 36, 53, 53, 75], "ζ = 1": [15, 15, 19, 56, 56, 65]}, "(ζ, ζ, 0)": {"ζ = 0": [0, 0, 0, 18, 18, 93], "ζ = 1/4*": [22, 34, 44, 52, 64, 97], "ζ = 1/2": [25, 53, 59, 72, 76, 81], "ζ = 3/4*": [31, 33, 46, 63, 69, 84], "ζ = 1": [15, 15, 19, 56, 56, 65]}, "(ζ, ζ, ζ)": {"ζ = 0": [0, 0, 0, 18, 18, 93], "ζ = 1/8*": [20, 20, 28, 45, 45, 95], "ζ = 1/4": [36, 36, 50, 71, 71, 98], "ζ = 3/8*": [49, 49, 67, 78, 78, 97], "ζ = 1/2": [57, 57, 74, 74, 83, 88]}}, "density_of_states": {"bin_width_cm-1": 5, "percent_of_modes": [0, 0, 0, 1, 5, 8, 6, 5, 5, 5, 6, 7, 11, 9, 10, 10, 5, 4, 2, 2]}, "mean_frequency_cm-1": 57, "mean_frequency_by_element_cm-1": {"Pb": 51, "Po": 64}, "debye_temperature_of_the_mean_frequency_K": 110, "widest_gap_cm-1": 0, "zero_point_energy_meV_per_atom": 10.7, "vibrational_free_energy_meV_per_atom": {"50 K": 7, "100 K": -6, "200 K": -49, "298 K": -105, "600 K": -320, "1000 K": -665}, "vibrational_entropy_J_per_K_mol_atoms": {"50 K": 17.3, "100 K": 32.5, "200 K": 49.2, "298 K": 59.0, "600 K": 76.4, "1000 K": 89.1}, "isochoric_heat_capacity_J_per_K_mol_atoms": {"50 K": 19.7, "100 K": 23.4, "200 K": 24.5, "298 K": 24.8, "600 K": 24.9, "1000 K": 24.9}, "isochoric_specific_heat_at_298_K_J_per_g_K": 0.119, "mean_on_site_force_constant_N_per_m": {"Pb": 38, "Po": 54}, "rms_displacement_along_one_axis_at_298_K_Å": {"Pb": 0.154, "Po": 0.116}, "rms_displacement_along_one_axis_at_0_K_Å": {"Pb": 0.044, "Po": 0.038}}, "structure": {"cell": {"a": 6.618}, "sites": [["Pb", "4a", 0, 0, 0], ["Po", "4b", 0.5, 0.5, 0.5]], "relaxed_in": "r²SCAN+rVV10", "starting_structure": "a measured one from the Crystallography Open Database"}, "ground_state": {"method": "r²SCAN+rVV10", "program": "dft", "energy_above_hull_meV_per_atom": 0, "magnetic_order": "none"}, "notes_on_the_results": {"notes": ["The zone's boundary is listed only where a wave doubles the cell. The softest mode there has 79% of its kinetic energy on Pb and 21% on Po, and moves the atoms mostly across the wavevector. Pb moves furthest.", "The spectrum has no gap wider than 6 cm⁻¹."]}, "run_times": {"this_property": ["r²SCAN+rVV10 single point, 3 runs (2 atoms, 1,024 k-points): 9 to 80 s each on 4 vCPUs (AMD EPYC), summing to 2.8 min.", "r²SCAN+rVV10 single point, 9 runs: from 20 s (4 atoms, 512 k-points) to 88 s (8 atoms, 256 k-points) on 16 vCPUs (AMD EPYC), summing to 9.0 min.", "r²SCAN DFPT permittivity and Born charges with their ground state (2 atoms, 8×8×8 k-mesh, 12×12×12 non-uniform k-mesh for the field's response in a reduced basis): 85 s on 4 vCPUs (Intel Xeon Platinum 8375C).", "phonopy, phonon spectrum and thermal properties from given force constants (2 atoms): 2 s on 4 vCPUs (AMD EPYC).", "phonopy, phonon density of states from given force constants (2 atoms): 3 s on 4 vCPUs (AMD EPYC).", "phonopy, phonon dispersion from given force constants (2 atoms): 2 s on 4 vCPUs (AMD EPYC).", "Together these used 2.7 vCPU-hours."]}}